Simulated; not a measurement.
{"formula": "K2SnF6·H2O", "space_group": "Fddd", "property": "spin–orbit splittings at the band edges", "method": {"name": "r²SCAN with spin–orbit coupling", "program": "dft", "known_error": "In our tests on 11 semiconductors with no atom heavier than tellurium, r²SCAN's split-off energies were typically 5% under the measured ones (in Carrier and Wei, arXiv:cond-mat/0403409), while its gaps are usually too narrow, and its spin splittings have had only one test against measurement (Sakano et al., arXiv:1205.3005)."}, "notes": ["The bands, and so the gap, were made self-consistent with spin–orbit coupling, with no atom moved.", "The crystal has an inversion, which with time reversal keeps every level twofold, so no band's spins are split.", "The remaining notes are on the crystal's structure and ground state.", "A real form can lie above another if it is made at high pressure or temperature. DFT can also misrank two forms, as r²SCAN puts rutile above anatase, and hcp Co above bcc.", "The gap of a halide in r²SCAN is typically 25 to 35% too narrow, by our tests."], "values": {"r²SCAN_gap_without_the_coupling_eV": 5.18, "r²SCAN_gap_with_the_coupling_eV": 5.19, "valence_top_at": "Γ", "conduction_bottom_at": "Γ", "valence_spin_splitting_meV": 0, "valence_spin_splitting_coefficient_α_eV_Å": 0, "conduction_spin_splitting_meV": 0, "conduction_spin_splitting_coefficient_α_eV_Å": 0}, "structure": {"origin_choice": 2, "cell": {"a": 12.348, "b": 13.267, "c": 17.606}, "sites": [["K", "16e", 0.3425, 0.125, 0.125], ["K", "16g", 0.125, 0.125, 0.4989], ["Sn", "16f", 0.125, 0.4053, 0.125], ["O", "16g", 0.125, 0.125, 0.0273], ["H", "32h", 0.12, 0.0668, 0.0599], ["F", "32h", 0.0166, 0.296, 0.1267], ["F", "32h", 0.0158, 0.0125, 0.6368], ["F", "32h", 0.0983, 0.3358, 0.7357]], "relaxed_in": "r²SCAN", "starting_structure": "a calculated one from the Materials Project"}, "ground_state": {"method": "r²SCAN", "program": "dft", "energy_above_hull_meV_per_atom": 42, "magnetic_order": "none"}, "notes_on_the_results": {"notes": ["Without the coupling, neither edge is a threefold level that lies clear of the other bands, so no split-off energy is given.", "The remaining notes are on the crystal's structure and ground state.", "Another structure of this formula, one from the Materials Project in space group C2/c, lies 34 meV per atom below the crystal."]}, "run_times": {"this_property": ["r²SCAN+SOC single point with band energies (48 atoms, 16 k-points, with a search for the band edges over many further k-points): 55 s on 16 vCPUs (AMD EPYC)."]}}